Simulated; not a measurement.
{"formula": "TiNbZn4", "space_group": "Pmmm", "property": "orbital make-up of the electronic states", "method": {"name": "r²SCAN, with Löwdin's projections of the states", "program": "our DFT code", "known_error": "In our tests on 61 crystals, our DFT code and VASP agreed within 0.05 eV on a centre and 1 point on a share nine times in ten, but another choice of orbitals often changes a share by 10 to 60% of itself, and typically moves a centre by 0.1 eV, or by 0.3 for an early metal's d and 0.7 for a metal's p."}, "notes": ["Our DFT code projects the states on free atoms' orbitals, made orthogonal by Löwdin's method, and our own script averages over energy, so counts and shares are approximate.", "A shell's centre is the mean energy of the middle 80% of its filled states, over all its element's atoms, and its marks are the means around their 10% and 90% points. Its count includes its share of the bonds, so a formally empty shell has one too.", "In our tests against measurement (in arXiv:1505.05245 and arXiv:2007.11150), r²SCAN put the d states of Zn and Cd 1.6 to 3.2 eV too high.", "Energies are from the Fermi level, and states are counted down to −17 eV. A shell may have gaps between its marks, so its centre is a mean and needn't be a level. Weight in a distant band can pull a mark far out, and the centre too.", "Densities of states are of both spins, and are converged to about 5%, except beside narrow peaks and in dips. Those at the Fermi level are averaged over about 0.1 eV, so beside a steep edge they take in its tail.", "The rest of the states lies in shells that aren't named, such as most elements' outer s, or in no orbital, as between the atoms. Most metals' empty p shells aren't projected on, so their neighbours' counts and shares take in part of that weight."], "caution": "The crystal's structure or ground state is in some doubt; see the notes after the results.", "values": {"filled_shells": {"Ti 3d": {"electrons_per_atom": 3.2, "centre_eV": -1.44, "lower_mark_eV": -4.8, "upper_mark_eV": -0.3}, "Nb 4d": {"electrons_per_atom": 4.9, "centre_eV": -1.99, "lower_mark_eV": -5.7, "upper_mark_eV": -0.4}, "Zn 3d": {"electrons_per_atom": 9.9, "centre_eV": -7.38, "lower_mark_eV": -7.9, "upper_mark_eV": -6.8}}, "states_at_the_fermi_level_per_eV_per_atom": 0.51, "mean_states_per_eV_per_atom_in_ranges_from_the_fermi_level": {"−1.5 to 0 eV": 0.68, "−0.3 to 0 eV": 0.49, "0 to 0.3 eV": 0.55, "0 to 1.5 eV": 0.69}, "shares_at_the_fermi_level_percent": {"Ti 3d": 46, "Nb 4d": 33, "Zn 3d": 3, "the rest": 18}, "states_at_the_fermi_level_per_eV_per_atom_of_its_element": {"Ti 3d": 1.42, "Nb 4d": 1.0, "Zn 3d": 0.02}}, "structure": {"cell": {"a": 2.949, "b": 4.209, "c": 7.302}, "sites": [["Ti", "1a", 0, 0, 0], ["Nb", "1g", 0, 0.5, 0.5], ["Zn", "2s", 0.5, 0, 0.3321], ["Zn", "2t", 0.5, 0.5, 0.1654]], "relaxed_in": "r²SCAN", "starting_structure": "a calculated one from the Alexandria database"}, "ground_state": {"method": "r²SCAN", "program": "our DFT code", "energy_above_hull_meV_per_atom": 102, "magnetic_order": "antiferromagnetic", "kind_of_order_is_decided_in_this_method": false}, "notes_on_the_results": {"notes": ["Within 1.5 eV of the Fermi level the density of states, per eV and atom and averaged over about 0.1 eV, is highest (1.04) at +1.05 eV. Within 1.5 eV of the Fermi level it is lowest (0.36) at +0.40 eV.", "The remaining notes are on the crystal's structure and ground state.", "The magnetic order is undecided, since the lowest states are too close to rank with confidence. DFT often gives a metal weak moments that the real one lacks, so this one's may not be real."]}, "run_times": {"this_property": ["Our DFT code, r²SCAN single point with density of states (12 atoms, 300 k-points, 1,782-point k-mesh for the density of states, spin-polarised): 31 s on 16 vCPUs (AMD EPYC)."]}}